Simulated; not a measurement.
{"formula": "CsAu3Se2", "space_group": "P-3m1", "property": "electronic permittivity and Born charges", "method": {"name": "HSE06 perturbation theory, with the ions held, on the structure from r²SCAN+rVV10", "program": "dft", "known_error": "In our tests of HSE06 on 19 crystals without moments, the electronic permittivity was typically 2% from the measured one, and at worst 35% too low."}, "notes": ["The indices and the reflectance, at normal incidence, hold well below the gap and above the vibrations, and the polarisability is by Clausius and Mossotti's relation. A single permittivity is a mean over directions, and the single index and the reflectance follow from the mean electronic permittivity. The principal indices are listed lowest first, and the birefringence is their spread.", "Tensors have x along a and y in the plane of a and b, and a Born tensor is that of the atom at its site's listed position, with a row for each direction of the field.", "The structure's stability wasn't tested in HSE06.", "The values leave out spin–orbit coupling.", "The remaining notes are on the crystal's structure and ground state.", "The gap in r²SCAN+rVV10 is typically 20 to 30% too narrow, by our tests.", "With spin–orbit coupling a gap in r²SCAN+rVV10 is usually too narrow, so it needn't be nearer the real one than the gap without."], "values": {"electronic_permittivity": 5.68, "refractive_index": 2.38, "principal_refractive_indices": [2.204, 2.467, 2.467], "birefringence": 0.263, "reflectance_below_the_gap": 0.167, "electronic_polarisability_Å3_per_formula_unit": 25.6, "electronic_permittivity_tensor": [[6.09, 0, 0], [0, 6.09, 0], [0, 0, 4.86]], "born_charges_e": [{"site": "Cs", "mean": 1.46, "tensor": [[1.54, 0, 0], [0, 1.54, 0], [0, 0, 1.3]]}, {"site": "Au", "mean": 0.24, "tensor": [[-0.42, 0, 0], [0, 0.92, 0.85], [0, 0.4, 0.23]]}, {"site": "Se", "mean": -1.09, "tensor": [[-1.14, 0, 0], [0, -1.14, 0], [0, 0, -0.99]]}]}, "structure": {"cell": {"a": 6.282, "c": 5.144}, "sites": [["Cs", "1a", 0, 0, 0], ["Au", "3f", 0.5, 0, 0.5], ["Se", "2d", "1/3", "2/3", 0.1796]], "relaxed_in": "r²SCAN+rVV10", "starting_structure": "a measured one from the Crystallography Open Database"}, "ground_state": {"method": "r²SCAN+rVV10", "program": "dft", "energy_above_hull_meV_per_atom": 0, "magnetic_order": "none"}, "run_times": {"this_property": ["HSE06 single point (6 atoms, 36 k-points): 11 s on 16 vCPUs (AMD EPYC).", "HSE06 DFPT permittivity and Born charges with their ground state (6 atoms, 36 k-points, 6×6×6 k-mesh for the field's response in a reduced basis, 8×8×8 k-mesh for the sum of the electric susceptibility, 12-point k-mesh for the exact exchange in that response): 9.8 min on 16 vCPUs (AMD EPYC).", "Together these used 2.7 vCPU-hours."]}}